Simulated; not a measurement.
{"formula": "Ca2AgAu2", "space_group": "P4/mbm", "property": "orbital make-up of the electronic states", "method": {"name": "r²SCAN, with Löwdin's projections of the states", "program": "our DFT code", "known_error": "In our tests on 61 crystals, our DFT code and VASP agreed within 0.05 eV on a centre and 1 point on a share nine times in ten, but another choice of orbitals often changes a share by 10 to 60% of itself, and typically moves a centre by 0.1 eV, or by 0.3 for an early metal's d and 0.7 for a metal's p."}, "notes": ["Our DFT code projects the states on free atoms' orbitals, made orthogonal by Löwdin's method, and our own script averages over energy, so counts and shares are approximate.", "A shell's centre is the mean energy of the middle 80% of its filled states, over all its element's atoms, and its marks are the means around their 10% and 90% points. Its count includes its share of the bonds, so a formally empty shell has one too.", "Energies are from the Fermi level, and states are counted down to −12 eV. A shell may have gaps between its marks, so its centre is a mean and needn't be a level. Weight in a distant band can pull a mark far out, and the centre too.", "Densities of states are of both spins, and are converged to about 5%, except beside narrow peaks and in dips. Those at the Fermi level are averaged over about 0.1 eV, so beside a steep edge they take in its tail.", "The empty d shell of Ca is projected on for the shares, and not for the counts.", "The d shell of Ca is wide enough to take in part of the neighbours' states, so its weight at the Fermi level can be too high.", "These states are calculated without spin–orbit coupling, which would split Au 5d."], "caution": "Some of these results are doubtful; see the notes after them.", "values": {"filled_shells": {"Ag 4d": {"electrons_per_atom": 9.9, "centre_eV": -4.54, "lower_mark_eV": -5.4, "upper_mark_eV": -3.8}, "Au 5d": {"electrons_per_atom": 9.8, "centre_eV": -4.88, "lower_mark_eV": -5.7, "upper_mark_eV": -3.9}}, "states_at_the_fermi_level_per_eV_per_atom": 0.32, "mean_states_per_eV_per_atom_in_ranges_from_the_fermi_level": {"−1.5 to 0 eV": 0.3, "−0.3 to 0 eV": 0.3, "0 to 0.3 eV": 0.4, "0 to 1.5 eV": 0.59}, "shares_at_the_fermi_level_percent": {"Ca 3d": 35, "Au 5d": 4, "Ag 4d": 1, "the rest": 59}, "states_at_the_fermi_level_per_eV_per_atom_of_its_element": {"Ca 3d": 0.28, "Ag 4d": 0.024, "Au 5d": 0.031}}, "structure": {"cell": {"a": 7.718, "c": 3.968}, "sites": [["Ca", "4g", 0.1721, 0.6721, 0], ["Ag", "2b", 0, 0, 0.5], ["Au", "4h", 0.3705, 0.8705, 0.5]], "relaxed_in": "r²SCAN", "starting_structure": "a calculated one from the Alexandria database"}, "ground_state": {"method": "r²SCAN", "program": "our DFT code", "energy_above_hull_meV_per_atom": 22, "magnetic_order": "none"}, "notes_on_the_results": {"notes": ["Within 1.5 eV of the Fermi level the density of states, per eV and atom and averaged over about 0.1 eV, is highest (0.86) at +1.00 eV. Within 1.5 eV of the Fermi level it is lowest (0.25) at −0.95 eV.", "The rest of the states lies in shells that aren't named, such as most elements' outer s, or in no orbital, as between the atoms. At the Fermi level it is so large that the named shells are a poor description. Most metals' empty p shells aren't projected on, so their neighbours' counts and shares take in part of that weight."]}, "run_times": {"this_property": ["Our DFT code, r²SCAN single point with density of states, 2 runs (10 atoms, 225 k-points, 1,377-point k-mesh for the density of states): 19 to 24 s each on 16 vCPUs.", "Of these, the runs added for the analysis of the shells (methods run: r²SCAN) used 5.1 vCPU-minutes.", "Of these, the runs added for the analysis of the Fermi level (methods run: r²SCAN) used 6.4 vCPU-minutes.", "A calculation may also rest on runs that weren't added for it."]}}